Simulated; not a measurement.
{"formula": "CeAuBi2", "space_group": "P4/nmm", "property": "relaxed structure and formation energy", "method": {"name": "r²SCAN+rVV10", "program": "our DFT code", "known_error": "On compounds with a large volume per atom in our tests, it missed measured formation enthalpies by 0.06 eV per atom and volumes by 1.7% on average."}, "notes": ["A learned potential took the relaxation's first steps, and DFT finished it. No distortion of lower symmetry was looked for, except any that an order of spins or orbitals brings, so the crystal may be unstable against one.", "The values with spin–orbit coupling rest on a further run, with no atom moved and the spins started along c. All the others leave it out. In our tests on six compounds, our DFT code and VASP differed by 0.01 eV per atom on average in the coupling's effect on the formation energy.", "The hull is built from a list of measured and predicted phases of these elements, in the same method. Most of those were relaxed by a learned potential and then loosely by DFT, which in a few left the potential's cell as it was.", "In our tests the cohesive energies of 22 transition metals missed by 0.4 eV per atom on average, and a compound carries its elements' errors in proportion.", "Without spin–orbit coupling, which lowers free atoms of Tl, Pb, Bi and Po, the cohesive energy is too high.", "The states at the Fermi level are averaged over about 0.1 eV.", "A label such as Bi1 counts that element's sites, in the structure's order.", "The formation energy is relative to fcc Ce, fcc Au and rhombohedral Bi.", "Our list of phases has no other structure of this formula, so none was compared.", "r²SCAN leaves the 4f electron of trivalent Ce at the Fermi level, which can make an insulator a metal. A partly filled 4f shell has several states in r²SCAN, and a calculation can end in one that is up to 0.1 eV per atom above the lowest.", "r²SCAN+rVV10 can give a metal moments that are too large, or that the real one lacks, and can choose the wrong order.", "The moment on Ce is the spin alone, without the orbital moment, which opposes the spin and is usually larger."], "caution": "Some of these results are doubtful; see the notes after them.", "values": {"formation_energy_eV_per_atom": -0.663, "energy_above_hull_meV_per_atom": 30, "cohesive_energy_eV_per_atom": 3.98, "band_gap_eV": 0.0, "states_at_fermi_level_per_eV_per_atom": 0.46, "unenhanced_sommerfeld_coefficient_mJ_per_K2_per_mol_of_atoms": 1.08, "density_g_per_cm3": 11.66, "volume_Å3_per_atom": 26.88, "magnetic_order": "antiferromagnetic", "kind_of_order_is_decided_in_this_method": true, "net_moment_μB_per_formula_unit": 0.0, "formation_energy_with_spin_orbit_eV_per_atom": -0.644, "band_gap_with_spin_orbit_eV": 0.0, "states_at_fermi_level_with_spin_orbit_per_eV_per_atom": 0.42, "dimensions_of_bonding": 3, "is_polar": false, "nearest_neighbours_Å": {"Au–Bi": 2.97, "Bi–Bi": 3.28, "Ce–Au": 3.31}, "neighbours": {"Ce": "4 Au at 3.31 Å and 8 Bi (4 at 3.32 and 4 at 3.51 Å) [cuboctahedron; 1 more Bi at 4.21 Å]", "Au": "4 Bi at 2.97 Å, 4 Au at 3.28 Å and 4 Ce at 3.31 Å", "Bi1": "4 Bi at 3.28 Å and 4 Ce at 3.51 Å", "Bi2": "4 Au at 2.97 Å and 4 Ce at 3.32 Å"}, "lowest_mixture_of_other_formulas": [{"formula": "Ce3Au3Bi4", "space_group": "I-43d", "share_of_atoms": 0.833, "formation_energy_eV_per_atom": -0.832, "structure_is_from": "the Materials Project"}, {"formula": "Bi", "share_of_atoms": 0.167}], "energy_above_that_mixture_meV_per_atom": 30}, "structure": {"origin_choice": 2, "cell": {"a": 4.64, "c": 9.988}, "sites": [["Ce", "2c", 0.25, 0.25, 0.2358], ["Au", "2a", 0.75, 0.25, 0], ["Bi", "2b", 0.75, 0.25, 0.5], ["Bi", "2c", 0.25, 0.25, 0.8143]], "relaxed_in": "r²SCAN+rVV10", "before_relaxation": {"source": "a calculated one from the Materials Project", "space_group": "P4/nmm", "origin_choice": 2, "cell": {"a": 4.686, "c": 9.945}, "sites": [["Ce", "2c", 0.25, 0.25, 0.2329], ["Au", "2a", 0.75, 0.25, 0], ["Bi", "2b", 0.75, 0.25, 0.5], ["Bi", "2c", 0.25, 0.25, 0.8127]]}}, "measured": ["The measured magnetic order is antiferromagnetic, k = (0, 0, 1/2), at 2.8 K, by neutron diffraction, on a single crystal (Piva et al., Physical Review B, 2020).", "The measured Néel temperature is 19 K, from the heat capacity, on a single crystal (Piva et al., Physical Review B, 2020).", "The measured direction of the moments is along c, at 2.8 K, by neutron diffraction, on a single crystal (Piva et al., Physical Review B, 2020).", "The measured effective moment of the f ion is 2.55 μB, along c, at high temperatures, from a Curie–Weiss fit, on a single crystal (Piva et al., Physical Review B, 2020).", "A real order can be non-collinear, or repeat over a longer distance than any of the few arrangements that are calculated."], "notes_on_the_results": {"notes": ["The relaxed crystal is itself among the listed phases, one from the Materials Project, and the Materials Project or the COD lists a sample in its space group.", "In its magnetic order, a distortion shifts atoms by up to 0.02 Å, which is averaged out in the structure that is given."]}, "run_times": {"relaxation_and_ground_state": ["Our DFT code, r²SCAN+rVV10 single point, 5 runs (8 atoms): from 26 s (75 k-points, spin-polarised) to 2.6 min (196 k-points, spin-polarised, light settings) on 4 vCPUs (AMD EPYC), summing to 5.2 min.", "Our DFT code, r²SCAN+rVV10 single point, 10 runs (spin-polarised): from 29 s (16 atoms, 98 k-points, light settings) to 3.1 min (16 atoms, 216 k-points) on 16 vCPUs (AMD EPYC), summing to 13 min.", "Our DFT code, r²SCAN+rVV10 relaxation, 7 runs (spin-polarised): from 79 s (8 atoms, 432 k-points, 4 steps) to 13 min (16 atoms, 216 k-points, 4 steps) on 16 vCPUs (AMD EPYC), summing to 35 min.", "Our DFT code, r²SCAN+rVV10 single point with band energies (16 atoms, 216 k-points, bands at 179 k-points, spin-polarised): 5.1 min on 16 vCPUs (AMD EPYC).", "Our DFT code, r²SCAN+rVV10 single point with density of states (16 atoms, 48 k-points, 384-point k-mesh for the density of states, spin-polarised): 79 s on 16 vCPUs (AMD EPYC).", "Our DFT code, r²SCAN+rVV10+SOC single point with density of states (16 atoms, 48 k-points, 384-point k-mesh for the density of states): 25 min on 16 vCPUs (AMD EPYC).", "Together these used 21 vCPU-hours."]}}